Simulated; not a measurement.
{"formula": "Na3Si17", "space_group": "Fd-3m", "property": "relaxed structure and ground state", "method": {"name": "optB86b-vdW", "program": "VASP 6.6.1", "in_general": "The crystal is relaxed with density functional theory in VASP, a plane-wave PAW code, using optB86b-vdW, a nonlocal van der Waals functional, with spin. DFT starts from a learned potential's guess (PET-MAD or PET-OMat) where that lies near the starting structure, and from the starting structure too where the guess goes far. A few collinear magnetic orders are tried wherever a moment survives, and the relaxation keeps the starting symmetry unless such an order lowers it. All this is at 0 K, for perfectly ordered crystals, without zero-point energy, spin–orbit coupling or a Hubbard U. VASP gives the energies, forces and stresses, and our own optimiser moves the atoms and the cell, with the stress corrected for the finite cutoff."}, "structure": {"origin_choice": 2, "cell": {"a": 14.756}, "sites": [["Na", "8a", 0.125, 0.125, 0.125], ["Na", "16d", 0.5, 0.5, 0.5], ["Si", "8b", 0.375, 0.375, 0.375], ["Si", "32e", 0.2821, 0.2821, 0.2821], ["Si", "96g", 0.0674, 0.0674, 0.8712]], "relaxed_in": "optB86b-vdW", "starting_structure": "a measured one from the Crystallography Open Database", "before_relaxation": {"space_group": "Fd-3m", "origin_choice": 2, "cell": {"a": 14.716}, "sites": [["Na", "8a", 0.125, 0.125, 0.125], ["Na", "16d", 0.5, 0.5, 0.5], ["Si", "8b", 0.375, 0.375, 0.375], ["Si", "32e", 0.282, 0.282, 0.282], ["Si", "96g", 0.0674, 0.0674, 0.8712]]}}, "values": {"volume_Å3_per_atom": 20.08, "density_g_per_cm3": 2.26, "formation_energy_eV_per_atom": 0.001, "band_gap_eV": 0.0, "magnetic_order": "none"}, "measured": ["Measured at an unlisted temperature: a = 14.716 Å (Stefanoski et al., Crystal Growth & Design, 2013; COD 4507227). The relaxed volume is 0.8% larger. In the measured cell, the relaxed fractional coordinates put every atom within 0.01 Å of its measured place."], "notes_on_the_results": {"notes": ["Relaxed Na₃Si₁₇: space group Fd-3m, 40 atoms in the primitive cell, 20.08 Å³ per atom, 2.26 g/cm³", "Neighbours: Na1 has 28 Si (12 at 3.93, 4 at 4.01 and 12 at 4.02 Å). Na2 has 20 Si (2 at 3.19, 6 at 3.28 and 12 at 3.38 Å). Si1 has 4 Si at 2.38 Å and 4 Na at 3.19 Å. Si2 has 4 Si at 2.38 Å and 3 Na at 3.28 Å. Si3 has 4 Si (2 at 2.37, 1 at 2.38 and 1 at 2.40 Å) and 2 Na at 3.38 Å [2 more Na at 3.93 to 4.02 Å].", "Formation energy: 0.001 eV per atom, from bcc Na (space group Im-3m) and Si (space group Fd-3m).", "Magnetism: no moments survive from a start with parallel spins.", "Band gap (optB86b-vdW): none, so it is a metal. Its Fermi level lies about 0.8 eV above a gap of about 0.8 eV, with 6 electrons between them for every 40 atoms. The density of states at the Fermi level, averaged over about 0.1 eV, is 0.33 per eV per atom."]}, "run_times": {"this_calculation": ["The learned potential PET-MAD, first guess at the structure, which DFT may not use (40 atoms): 10 s on 4 vCPUs (Intel Xeon).", "VASP, optB86b-vdW single point (40 atoms, 2×2×2 k-mesh, spin-polarised, light settings): 60 s on 32 vCPUs (AMD EPYC).", "The learned potential PET-OMat, finite-difference Hessian to precondition DFT's relaxation, 2 runs (40 atoms): 10 s each on 4 vCPUs (AMD EPYC).", "VASP, optB86b-vdW relaxation, 2 runs (40 atoms, 3 steps): 3.3 min (3×3×3 k-mesh) and 4.5 min (4×4×4 k-mesh) on 32 vCPUs (AMD EPYC).", "VASP, optB86b-vdW single point with band energies (40 atoms, 4×4×4 k-mesh, bands at 22 k-points): 3.4 min on 32 vCPUs (AMD EPYC).", "Together these used 6.5 vCPU-hours."]}}